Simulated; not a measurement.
{"formula": "La3Ge2Si4", "space_group": "C2/m", "property": "optical response and colour of a metal", "method": {"name": "r²SCAN", "program": "dft", "known_error": "In our tests on 21 metals, its reflectance near 633 nm missed the measured one by 4 percentage points in the median, but by 19 to 28 in copper, TiN and AuAl₂, and in an earlier test by 38 in VN."}, "notes": ["The spectrum is that of independent particles, without local fields or spin–orbit coupling. The free electrons' damping isn't calculated, but taken as 0.1 eV. The transitions between bands are smeared by 0.1 eV, and their lifetimes, which would smooth peaks and dips, are left out.", "A reflectance is a flat surface's at normal incidence, and the colour is that of its mirror reflection in daylight. They and ε are means over polarisations. The film is free-standing and has that mean ε, and the sunlight is AM1.5G. The sphere is far smaller than the wavelength, and a value for a range is a mean over photon energy.", "r²SCAN misplaces the f levels of La, so the transitions from or to them are unreliable.", "The lowest plasmon is taken as the first energy at which ε₁ rises through zero with an ε₂ under 2, or under 5 if that zero is sharp. The strongest peak of energy loss can lie far higher. Over 8 eV ε₁ often grazes zero, so the plasmon can be many eV wide, and another zero could have counted. Its energy hasn't been tested against measurement."], "structure": {"cell": {"a": 11.69, "b": 4.048, "c": 8.749, "beta": 100.77}, "sites": [["La", "2a", 0, 0, 0], ["La", "4i", 0.3346, 0, 0.3315], ["Ge", "4i", 0.3812, 0, 0.7177], ["Si", "4i", 0.0453, 0, 0.3895], ["Si", "4i", 0.284, 0, 0.9544]], "relaxed_in": "r²SCAN", "starting_structure": "a calculated one from the Alexandria database"}, "values": {"unscreened_plasma_energy_of_free_electrons_eV": 4.93, "least_unscreened_plasma_energy_over_polarisations_eV": 3.45, "polarisation_of_plasmon_and_onset": "in the direction in which the crystal conducts best", "lowest_plasmon_eV": 13.78, "interband_onset_eV": null, "reflectance_percent": {"450 nm": 51, "550 nm": 57, "633 nm": 61, "650 nm": 62}, "permittivity_at_633_nm": {"ε1": -9.4, "ε2": 17}, "interband_ε2": {"0.5 eV": 61, "0.75 eV": 38, "1 eV": 34, "1.25 eV": 29, "1.5 eV": 26, "2 eV": 16, "3 eV": 10, "5 eV": 7.4}, "plasmonic_quality_−ε1/ε2_at_633_nm": 0.54, "colour_CIELAB": {"L*": 81, "a*": 0, "b*": 6, "C*": 6}, "sunlight_absorbed_by_an_opaque_piece_percent": 37, "daylight_through_a_10_nm_film_percent": 29, "width_of_hyperbolic_range_eV": 0.0, "absorption_of_a_small_sphere_in_water_um2_per_um3": {"400 to 700 nm": 17, "700 to 1350 nm": 4.9}, "mean_interband_ε2_from_800_to_2500_nm": 35}, "ground_state": {"method": "r²SCAN", "program": "dft", "energy_above_hull_meV_per_atom": 58, "magnetic_order": "none"}, "notes_on_the_results": {"notes": ["The free electrons' plasma energy is 4.93 eV (6.0 at 32° from c, 5.0 along b and 3.5 at 43° from a). The plasmon is given for light polarised in the direction in which the crystal conducts best. With the transitions between bands, the lowest plasmon lies at 13.78 eV, where that polarisation's ε₁ rises through zero and ε₂, with the free electrons' part, is 0.27.", "Up to 8 eV, the mean ε₂ of the transitions between bands has a local peak of 13 at 4.0 eV. For light polarised in the direction in which the crystal conducts best, the ε₂ of the transitions between bands is already over 1 at 0.3 eV, the lowest energy that is looked at, so no onset is given. A clear window, in which it stays under 1 just above the plasmon, is looked for only where the plasmon lies under 5 eV.", "At 633 nm, by axis, ε is −20 + 21i at 30° from c, −9.2 + 18i along b and 1.4 + 13i at 40° from a. Depending on the polarisation, the reflectance runs from 44 to 75%, a contrast of 31 points.", "The absorption of a small sphere of it in water has no strong, clear peak between 0.5 and 5 eV, but rises to 71 μm² per μm³ by 5 eV. The sphere's plasmon needs ε₁ near −3.5 and a small ε₂.", "From 1.15 eV to 4.35 eV, ε₁ is negative for one polarisation and positive for another, and that is the widest of several such stretches. But to count as hyperbolic it has to be larger in size than ε₂ in both, and no such range is 0.05 eV wide. Within that stretch it comes nearest at 2.36 eV, where ε is −15 + 13i at 30° from c and 4.0 + 12i at 41° from a."]}, "run_times": {"this_property": ["r²SCAN single point with independent-particle optics (9 atoms, 375 k-points, 134 bands, k·p interpolation between the k-points): 48 s on 16 vCPUs (AMD EPYC)."]}}